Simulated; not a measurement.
{"formula": "Au2Ge3", "space_group": "P6_3/mmc", "property": "Bader charges", "method": {"name": "r²SCAN, with Bader's analysis of the density", "program": "our DFT code", "known_error": "In our tests on over 100 crystals, our DFT code's and VASP's mean charges of an element differed by 0.01 e in the median, and by about 0.3 e at most, in perchlorates, where our DFT code's match a calculation with all the electrons."}, "notes": ["Sites are numbered by element in the order of the structure's list, and are given only where an element's atoms differ by 0.05 e or more.", "A Bader charge is not an oxidation state: in a salt it's usually smaller, and in an alloy it also counts how the atoms share the space.", "Our own script averages the atoms' charges, and gives any maximum of the density on a bond between two like atoms of a non-metal or metalloid to those atoms.", "Electrons between the atoms, as in an electride, count as an atom's unless the density has a maximum there.", "The values leave out spin–orbit coupling."], "structure": {"cell": {"a": 4.284, "c": 12.6}, "sites": [["Au", "4f", "1/3", "2/3", 0.139], ["Ge", "2b", 0, 0, 0.25], ["Ge", "4f", "1/3", "2/3", 0.571]], "relaxed_in": "r²SCAN", "starting_structure": "a calculated one from the Alexandria database"}, "values": {"mean_charges_e": {"Au": -0.65, "Ge": 0.43}, "charges_of_unlike_sites_e": {"Ge1": 0.38, "Ge2": 0.46}, "mean_basin_volumes_Å3": {"Au": 22.5, "Ge": 18.4}}, "ground_state": {"method": "r²SCAN", "program": "our DFT code", "energy_above_hull_meV_per_atom": 162, "magnetic_order": "none"}, "run_times": {"this_property": ["Our DFT code, r²SCAN single point with Bader charges (10 atoms, 576 k-points): 42 s on 4 vCPUs (Intel Xeon)."]}}